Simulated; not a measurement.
{"material": "amorphous SiO₂/largely crystalline HfO₂ with an oxide layer of 75% Te and 25% La", "family": "dipole layers between amorphous silica and largely crystalline hafnia", "design": {"dopant": "Te", "codopant": "La", "share": 25}, "added_cations_1e14_per_cm2": {"La": 1.81, "Te": 5.44}, "method": "Learned potentials made this structure. NEP89 quenched the two films, and PET-MAD relaxed them, and then, with every mass set to 25 u, melted the middle of the stack at 5000 K, held it at 3200 K for 4.5 ps, cooled it to 1400 K in 9 ps and then to 100 K, and relaxed it. r²SCAN at 500 eV (PAW, Γ point, dipole correction) then relaxed it for up to 12 steps, towards 0.12 eV/Å. Atoms tagged 0 stayed where the potentials put them, and those tagged 2 moved as one body. The undoped stacks' and crystalline oxides' values were calculated beforehand in the DFT code, with the same PAW files. A threshold shift is the vacuum step of a blank, which is the same stack with a layer of HfO₂, less this stack's.", "check_against_measurements": "This method missed its check: for six elements, differences between mean shifts were 0.32 V off, where 0.25 was allowed and predicting no change gives 0.44. That supports a large change's direction, and not its size. The other quantities are unchecked. No measured shift was compared for Te.", "limits": "There is no silicon channel, gate metal or fixed charge, and the layer was put at the interface by hand. The potentials have no explicit long-range electrostatics. PET-MAD's energies favour large dipoles more than r²SCAN's do, so it probably exaggerates differences between layers. The slab's free faces can set its gap. The melt's height is fixed by an assumed volume for each oxide, which the added thickness mostly repeats.", "note": "This is one small glass. Its step scatters from glass to glass by 0.6 to 1.2 V, depending on the layer, so only the mean of many is a prediction. A state's shares are as the DFT code divides it among the atoms, and another division would give other shares.", "zero_of_the_shifts": "The blank only adds HfO₂ to HfO₂, which should shift nothing, yet its vacuum step lies 0.26 ± 0.05 V from that of the stack with no layer, for an unknown cause. So the zero of these shifts is unsure by about that much, and those from the blank were mostly more negative than the measured ones.", "threshold_shift_of_all_cells_V": {"mean": -0.716, "standard_error": 0.081, "cells": 128, "mean_from_the_stack_with_no_layer": -0.451}, "r2SCAN": {"vacuum_step_hafnia_less_silica_eV": -0.013, "slab_gap_eV": 2.926, "highest_filled_state_shares": {"O": 0.94, "Si": 0.0, "Hf": 0.05, "Te": 0.01, "La": 0.0}, "lowest_empty_state_shares": {"O": 0.44, "Si": 0.02, "Hf": 0.01, "Te": 0.53, "La": 0.01}, "threshold_shift_V": -1.614, "largest_force_left_eV_per_angstrom": 0.088, "dopants": {"La": {"effective_coordination_number": 5.7, "oxygen_bond_angstrom": 2.432, "share_of_its_oxygens_on_Si": 0.5, "share_of_its_oxygens_on_Hf": 0.42}, "Te": {"effective_coordination_number": 3.16, "oxygen_bond_angstrom": 1.915, "share_of_its_oxygens_on_Si": 0.44, "share_of_its_oxygens_on_Hf": 0.33}}, "Si_O_Si_bridges": 40, "oxygens_on_one_Si": 16, "O_O_bonds": 0}, "structure_from_the_learned_potentials": {"cell_angstrom": [10.5, 10.5, 30.0], "elements": "O O O Si O Si Si Si O O O O O O Si O Si Si O O O O O O Si O Si O O Si Si Si O Si O O O Si Si O O O O O O O O Si O O O Si O Si O O O O O O Si O Si O Si O Si O Si O Si O O O O O O O Hf O O O O O O Hf Hf Hf O Hf O Hf O O Hf O O O O O O O O O O Hf O O Hf O O O O Hf O Hf Hf O O O O Hf O Hf O O Hf O O O Hf Hf O O Hf Hf Hf Hf O Hf Hf O O Hf Te O O O Te O O O O Te O O O La Te O La O O Te O Te O", "tags": "10100011111111100111100011000101010111110011101110101110000000100111000011211211212212221111122212121121122211221111222221211221111121222221222111111111111111111111111", "positions_angstrom": [[9.003, 7.072, 12.039], [4.009, 0.845, 5.82], [1.168, 4.684, 13.709], [4.506, 9.771, 5.935], [3.148, 3.468, 6.287], [2.521, 4.906, 6.884], [3.485, 4.779, 9.792], [9.23, 2.945, 9.288], [3.641, 9.646, 15.627], [7.991, 3.166, 10.291], [8.188, 1.291, 14.707], [8.917, 8.885, 10.08], [2.077, 4.241, 10.405], [4.932, 10.268, 12.536], [7.459, 5.821, 17.773], [4.399, 2.02, 8.18], [7.486, 9.611, 6.126], [4.47, 2.168, 9.783], [6.176, 5.486, 18.75], [2.962, 1.772, 10.36], [4.057, 6.81, 16.131], [7.993, 0.663, 5.985], [10.472, 0.589, 6.37], [8.596, 8.468, 5.712], [5.832, 9.382, 11.585], [4.046, 5.968, 10.655], [9.773, 7.464, 6.268], [3.448, 8.718, 5.224], [9.188, 4.302, 8.397], [4.646, 3.646, 15.284], [3.411, 1.947, 6.883], [7.124, 2.257, 11.305], [0.634, 7.739, 5.379], [1.632, 2.697, 10.698], [2.069, 1.305, 7.541], [9.602, 3.1, 13.369], [1.434, 2.418, 12.288], [8.742, 8.621, 11.67], [2.037, 8.351, 11.045], [5.818, 9.725, 9.949], [2.666, 6.396, 6.176], [0.243, 10.16, 8.765], [1.983, 9.757, 11.743], [4.663, 3.732, 10.027], [1.894, 7.143, 12.22], [9.349, 5.873, 6.195], [8.248, 1.205, 11.932], [0.717, 3.112, 13.621], [0.778, 7.91, 10.118], [8.902, 1.745, 8.263], [5.788, 1.664, 10.602], [9.834, 4.478, 6.909], [3.323, 8.274, 10.043], [8.305, 2.105, 13.334], [0.182, 2.584, 9.974], [1.863, 9.152, 7.064], [10.144, 7.732, 7.845], [6.03, 9.548, 5.354], [9.42, 3.087, 6.104], [0.948, 4.583, 7.058], [9.185, 1.55, 6.663], [3.348, 5.159, 8.241], [4.659, 7.364, 10.224], [7.209, 9.273, 7.689], [2.166, 7.961, 5.95], [1.187, 2.182, 14.814], [10.238, 8.674, 9.159], [10.044, 0.946, 17.194], [1.078, 0.036, 7.425], [4.611, 9.432, 7.533], [5.838, 8.989, 8.487], [5.655, 7.423, 8.876], [0.692, 2.509, 19.11], [6.022, 3.001, 15.952], [1.767, 4.376, 24.724], [5.872, 2.63, 19.24], [8.686, 9.62, 19.188], [4.206, 0.867, 24.774], [9.889, 0.751, 19.474], [8.672, 2.432, 18.816], [1.802, 2.629, 22.767], [8.422, 0.962, 20.866], [1.766, 0.876, 24.72], [7.019, 7.87, 24.725], [8.119, 6.97, 18.72], [5.644, 4.37, 23.251], [0.395, 4.373, 23.248], [8.312, 6.119, 24.348], [1.736, 7.759, 17.047], [7.334, 2.67, 20.62], [5.973, 7.835, 21.096], [2.411, 5.837, 17.105], [8.445, 4.485, 20.423], [4.209, 4.369, 24.775], [5.643, 0.868, 23.252], [9.456, 0.872, 24.776], [0.675, 9.548, 19.201], [1.804, 9.621, 22.766], [5.93, 9.837, 19.113], [9.459, 4.371, 24.774], [7.186, 0.879, 17.116], [0.649, 7.869, 21.156], [9.775, 2.624, 22.958], [3.204, 0.77, 20.755], [0.43, 6.2, 19.202], [8.31, 9.619, 24.35], [9.78, 9.624, 22.961], [4.527, 2.619, 22.961], [7.16, 9.623, 20.616], [3.325, 2.716, 19.059], [7.054, 6.122, 22.765], [9.778, 6.121, 22.955], [3.22, 5.7, 18.839], [4.718, 0.832, 19.346], [3.109, 7.772, 20.672], [10.047, 4.303, 19.116], [8.309, 2.621, 24.351], [4.528, 9.618, 22.958], [7.055, 9.615, 22.767], [7.018, 4.373, 24.721], [1.768, 7.87, 24.718], [4.614, 4.26, 19.538], [1.804, 6.118, 22.762], [9.822, 7.962, 19.583], [0.652, 4.287, 20.994], [4.529, 6.119, 22.958], [0.392, 0.874, 23.251], [5.913, 0.9, 21.135], [0.66, 0.891, 21.108], [5.922, 4.452, 21.127], [2.155, 9.482, 20.626], [2.033, 2.586, 20.694], [9.46, 7.869, 24.771], [8.632, 4.755, 17.594], [0.395, 7.87, 23.246], [5.647, 7.868, 23.251], [3.059, 6.118, 24.347], [3.058, 2.62, 24.349], [4.208, 7.868, 24.775], [7.152, 6.281, 20.659], [3.06, 9.617, 24.349], [7.052, 2.619, 22.768], [7.015, 0.87, 24.721], [2.025, 6.131, 20.655], [2.314, 9.57, 16.977], [7.344, 9.224, 12.155], [1.098, 9.614, 14.731], [6.97, 2.976, 12.795], [8.62, 2.112, 16.765], [3.248, 9.764, 18.664], [3.212, 4.384, 20.999], [9.857, 9.4, 12.644], [5.171, 4.936, 14.388], [5.503, 6.696, 15.034], [6.898, 6.309, 16.282], [4.407, 1.237, 17.234], [4.064, 2.312, 14.582], [2.889, 0.366, 13.437], [0.296, 6.082, 12.501], [8.5, 7.806, 21.044], [1.966, 2.381, 17.011], [0.989, 4.45, 17.296], [0.058, 6.993, 14.218], [5.66, 1.056, 15.856], [5.389, 7.803, 11.591], [9.971, 8.846, 14.467], [3.557, 4.192, 16.364]]}, "structure_after_r2SCAN": {"cell_angstrom": [10.5, 10.5, 30.0], "elements": "O O O Si O Si Si Si O O O O O O Si O Si Si O O O O O O Si O Si O O Si Si Si O Si O O O Si Si O O O O O O O O Si O O O Si O Si O O O O O O Si O Si O Si O Si O Si O Si O O O O O O O Hf O O O O O O Hf Hf Hf O Hf O Hf O O Hf O O O O O O O O O O Hf O O Hf O O O O Hf O Hf Hf O O O O Hf O Hf O O Hf O O O Hf Hf O O Hf Hf Hf Hf O Hf Hf O O Hf Te O O O Te O O O O Te O O O La Te O La O O Te O Te O", "tags": "10100011111111100111100011000101010111110011101110101110000000100111000011211211212212221111122212121121122211221111222221211221111121222221222111111111111111111111111", "positions_angstrom": [[9.012, 7.083, 12.077], [4.009, 0.845, 5.82], [1.162, 4.741, 13.673], [4.506, 9.771, 5.935], [3.148, 3.468, 6.287], [2.521, 4.906, 6.884], [3.482, 4.795, 9.796], [9.216, 2.949, 9.289], [3.776, 9.761, 15.513], [7.958, 3.19, 10.258], [8.313, 1.242, 14.618], [8.917, 8.857, 10.079], [2.064, 4.258, 10.37], [4.974, 10.326, 12.493], [7.65, 5.948, 17.645], [4.399, 2.02, 8.18], [7.486, 9.611, 6.126], [4.464, 2.183, 9.778], [6.368, 5.612, 18.613], [2.951, 1.795, 10.331], [4.25, 6.951, 16.063], [7.993, 0.663, 5.985], [10.472, 0.589, 6.37], [8.596, 8.468, 5.712], [5.856, 9.398, 11.572], [4.031, 5.986, 10.659], [9.773, 7.464, 6.268], [3.448, 8.718, 5.224], [9.188, 4.302, 8.397], [4.769, 3.796, 15.126], [3.411, 1.947, 6.883], [7.126, 2.247, 11.274], [0.634, 7.739, 5.379], [1.622, 2.718, 10.674], [2.069, 1.305, 7.541], [9.622, 3.119, 13.279], [1.462, 2.469, 12.263], [8.754, 8.622, 11.678], [2.066, 8.41, 11.026], [5.853, 9.734, 9.935], [2.666, 6.396, 6.176], [0.243, 10.16, 8.765], [2.029, 9.833, 11.686], [4.655, 3.746, 10.032], [1.957, 7.225, 12.211], [9.349, 5.873, 6.195], [8.286, 1.2, 11.835], [0.724, 3.168, 13.577], [0.803, 7.933, 10.112], [8.902, 1.745, 8.263], [5.788, 1.669, 10.569], [9.834, 4.478, 6.909], [3.338, 8.296, 10.004], [8.367, 2.072, 13.258], [0.166, 2.594, 9.969], [1.863, 9.152, 7.064], [10.144, 7.732, 7.845], [6.03, 9.548, 5.354], [9.42, 3.087, 6.104], [0.948, 4.583, 7.058], [9.185, 1.55, 6.663], [3.348, 5.159, 8.241], [4.657, 7.374, 10.221], [7.209, 9.273, 7.689], [2.166, 7.961, 5.95], [1.211, 2.257, 14.776], [10.239, 8.674, 9.165], [10.172, 1.005, 17.1], [1.078, 0.036, 7.425], [4.611, 9.432, 7.533], [5.838, 8.989, 8.487], [5.655, 7.423, 8.876], [0.87, 2.638, 18.978], [6.15, 3.14, 15.781], [1.982, 4.51, 24.601], [6.059, 2.768, 19.124], [8.878, 9.742, 19.09], [4.421, 1.001, 24.651], [10.085, 0.874, 19.364], [8.845, 2.554, 18.658], [2.017, 2.763, 22.644], [8.629, 1.116, 20.741], [1.981, 1.01, 24.598], [7.234, 8.004, 24.602], [8.33, 7.096, 18.58], [5.859, 4.504, 23.128], [0.61, 4.506, 23.126], [8.527, 6.253, 24.226], [1.878, 7.91, 16.933], [7.524, 2.809, 20.504], [6.188, 7.966, 20.961], [2.592, 5.999, 17.01], [8.648, 4.609, 20.282], [4.424, 4.503, 24.652], [5.858, 1.002, 23.129], [9.672, 1.006, 24.654], [0.878, 9.683, 19.072], [2.019, 9.754, 22.644], [6.13, 9.98, 18.989], [9.674, 4.505, 24.651], [7.286, 1.061, 17.028], [0.862, 8.01, 21.027], [9.99, 2.758, 22.836], [3.406, 0.907, 20.625], [0.64, 6.339, 19.074], [8.525, 9.753, 24.227], [9.995, 9.758, 22.838], [4.742, 2.753, 22.838], [7.35, 9.748, 20.491], [3.513, 2.864, 18.943], [7.269, 6.255, 22.642], [9.993, 6.255, 22.832], [3.414, 5.845, 18.729], [4.919, 0.972, 19.234], [3.321, 7.912, 20.571], [10.258, 4.453, 18.98], [8.524, 2.755, 24.228], [4.744, 9.752, 22.836], [7.27, 9.749, 22.645], [7.233, 4.507, 24.598], [1.983, 8.004, 24.595], [4.809, 4.4, 19.424], [2.02, 6.252, 22.639], [10.026, 8.087, 19.465], [0.861, 4.427, 20.854], [4.744, 6.252, 22.835], [0.608, 1.008, 23.128], [6.116, 1.036, 21.005], [0.87, 1.027, 20.981], [6.132, 4.588, 21.001], [2.358, 9.615, 20.517], [2.227, 2.726, 20.572], [9.675, 8.003, 24.648], [8.818, 4.874, 17.455], [0.61, 8.004, 23.123], [5.862, 8.002, 23.128], [3.274, 6.252, 24.224], [3.274, 2.754, 24.227], [4.424, 8.002, 24.652], [7.362, 6.411, 20.54], [3.275, 9.751, 24.226], [7.267, 2.753, 22.646], [7.23, 1.003, 24.598], [2.239, 6.274, 20.543], [2.496, 9.702, 16.895], [7.354, 9.22, 12.163], [1.182, 9.701, 14.63], [6.994, 2.923, 12.776], [8.792, 2.203, 16.68], [3.461, 9.85, 18.538], [3.421, 4.52, 20.893], [9.876, 9.428, 12.614], [5.296, 5.096, 14.249], [5.669, 6.835, 14.942], [7.087, 6.445, 16.152], [4.566, 1.371, 17.112], [4.129, 2.475, 14.455], [2.954, 0.465, 13.396], [0.362, 6.165, 12.489], [8.72, 7.909, 20.927], [2.151, 2.549, 16.896], [1.168, 4.605, 17.176], [0.143, 7.09, 14.184], [5.815, 1.214, 15.744], [5.376, 7.832, 11.585], [10.061, 8.934, 14.438], [3.722, 4.359, 16.241]]}, "run_times": ["melt and quench of 2 cells with the learned potential PET-MAD, 64 runs (167 atoms): 2,096 to 5,328 s each on 4 vCPUs (AMD EPYC, Intel Xeon).", "r²SCAN relaxation, 128 runs (167 atoms): 142 to 1,165 s each on 16 vCPUs (AMD EPYC, Intel Xeon).", "HSE06 single point, 4 runs (167 atoms): 651 to 1,505 s each on 16 vCPUs (AMD EPYC, Intel Xeon)."]}